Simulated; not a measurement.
{"material": "amorphous In₈₁Sn₁₉ oxide", "family": "amorphous oxide semiconductors", "design": {"base": "In", "second": "Sn", "second_percent": 19, "third": null, "third_percent": 0, "fourth": null, "fourth_percent": 0}, "nominal_atomic_percent": {"In": 31.21, "O": 61.46, "Sn": 7.32}, "method": "One cell of this glass, which learned potentials quenched from the melt and DFT then relaxed. One cell's values scatter about the glass's. Springs kept the hot anions from pairing. So fast a quench leaves more disorder than a real glass has, and the composition may really crystallise or unmix. VASP then calculated the cells in r²SCAN+rVV10 at one k-point, without spin. A cell counts as relaxed if no force is over 0.15 eV/Å. A learned potential proposes how the ions follow a strain or a field, and directions in which it slides are pinned. That can leave one cell's modulus a fifth too high. The moduli are Voigt's averages, an upper bound. Neighbours are counted within 1.32 times the cation's usual distance to its three nearest anions, and their means are over the cations. The mean bond length averages each kind of bond's median. The formation energy is from the elements' crystals and molecules, whose runs had their own cutoff and k-meshes, with no correction. The electrons' responses are plain r²SCAN's. ε∞ is from our DFT code, by perturbation theory on a 3×3×3 mesh, with the cells as VASP had relaxed them. The ions' part of κ is VASP's, with Born charges from a finite field at one k-point. The spectrum is VASP's, of independent electrons on a 3×3×3 mesh, with the empty bands raised by HSE06's shift. Tauc's line is fitted where α is 30,000 to 200,000 per cm, and no gap is given where it ends well below the cells' lowest transitions. The index is at 633 nm, from our DFT code's ε∞, with that spectrum's dispersion.", "check_against_measurements": {"summary": "Against measurements on dense films and bulk glasses of oxides and oxynitrides, this method's mean error, and its root-mean-square error in a change, were: density 1% low and 5% (45 cases); Young's modulus 18% low and 21% (29 cases); index 1% high and 3% (34 cases); dielectric constant κ 3% low and 37% (76 cases); Tauc gap 13% low and 23% (31 cases, and 1 with no value). Over amorphous materials of all sorts, they were 1% high and 2% for 50 bond lengths, and 1% high and 13% for 53 coordination numbers. No formation energy or thermal conductivity was compared. Those cases had ε∞ from VASP's finite field at one k-point, so the index and κ with our DFT code's ε∞ haven't been compared with measurements.", "properties": {"density": {"bar": "met", "least_change_taken_as_resolved": "12%"}, "Young's modulus": {"bar": "missed, with an error in a change of 21% (23% among films), against a bar of 11% and 64% for predicting no change", "least_change_taken_as_resolved": "26%"}, "refractive index": {"bar": "missed, with an error in a change of 4.1% among films, against a bar of 3.5% and 19% for predicting no change", "least_change_taken_as_resolved": "7%"}, "dielectric constant κ": {"bar": "missed, with an error in a change of 37% (45% among films), against a bar of 15% and 90% for predicting no change", "least_change_taken_as_resolved": "57%"}, "mean bond length": {"bar": "missed, with an error in a change of 2.7% among films, against a bar of 2% and 22% for predicting no change", "least_change_taken_as_resolved": "4%"}, "mean coordination number": {"bar": "missed, with an error in a change of 13% (15% among films), against a bar of 10% and 69% for predicting no change", "least_change_taken_as_resolved": "17%"}}}, "atoms_in_the_cell": {"In": 32, "O": 62, "Sn": 7}, "density_g_per_cm3": 6.913, "youngs_modulus_gpa": 115.833, "mean_coordination": 5.641, "mean_bond_length_angstrom": 2.136, "formation_energy_ev_per_atom": -1.804, "static_dielectric_constant": 15.901, "refractive_index": 2.193, "bulk_modulus_gpa": 114.554, "shear_modulus_gpa": 43.498, "electronic_dielectric_constant": 4.504, "hse06_gap_between_levels_at_gamma_ev": 2.24, "failures": [], "structure_from_the_learned_potential": {"cubic_cell_side_angstrom": 11.002, "positions_angstrom": {"In": [[0.633, 0.495, 4.686], [0.316, 9.035, 2.195], [6.6, 7.947, 10.694], [3.178, 8.667, 4.614], [5.51, 8.535, 7.211], [2.116, 3.029, 6.163], [0.404, 7.244, 5.565], [7.493, 4.695, 1.385], [10.286, 6.092, 1.84], [6.994, 5.073, 8.44], [4.947, 2.712, 7.812], [10.365, 3.674, 3.996], [6.42, 10.564, 2.308], [1.097, 0.385, 10.87], [5.323, 2.987, 3.331], [9.946, 4.67, 7.1], [2.532, 6.55, 7.76], [7.929, 5.413, 4.827], [9.853, 3.659, 10.472], [10.964, 7.024, 9.727], [5.782, 7.417, 2.767], [4.438, 4.877, 0.156], [4.683, 0.394, 5.399], [7.456, 0.239, 7.863], [2.617, 5.891, 3.125], [2.722, 7.897, 0.131], [4.669, 5.368, 5.615], [2.025, 9.922, 8.026], [8.934, 10.256, 10.43], [9.172, 1.468, 1.872], [6.406, 2.044, 10.922], [8.573, 7.892, 7.669]], "O": [[6.843, 9.897, 9.671], [10.775, 2.851, 1.489], [2.103, 9.631, 1.205], [0.197, 10.545, 9.033], [2.793, 0.024, 9.756], [4.581, 9.25, 2.658], [2.552, 10.66, 4.104], [0.452, 2.204, 9.777], [6.108, 6.202, 0.935], [6.787, 7.123, 8.81], [8.921, 0.971, 9.177], [3.369, 3.873, 3.107], [10.372, 10.694, 0.933], [9.706, 8.344, 5.949], [1.231, 0.553, 6.705], [4.941, 9.408, 5.367], [7.355, 9.378, 6.931], [5.763, 1.207, 9.058], [9.083, 5.603, 0.235], [9.686, 7.826, 2.78], [4.914, 0.359, 0.706], [5.731, 3.87, 9.697], [4.572, 8.584, 10.441], [5.898, 4.253, 6.879], [6.514, 1.22, 6.245], [10.621, 9.898, 3.95], [4.216, 6.847, 4.097], [9.257, 0.702, 6.525], [4.49, 6.826, 7.092], [7.303, 7.424, 4.304], [3.442, 6.372, 1.284], [2.747, 3.479, 0.387], [8.232, 2.921, 0.514], [3.121, 5.381, 9.432], [0.41, 4.955, 9.995], [4.056, 2.296, 5.803], [8.854, 4.876, 2.957], [7.679, 0.419, 0.848], [7.074, 8.68, 1.589], [2.58, 5.115, 6.005], [9.866, 1.551, 3.848], [2.897, 2.788, 8.176], [0.572, 7.414, 0.728], [8.219, 5.987, 6.847], [8.738, 3.466, 5.48], [6.033, 4.828, 4.07], [9.318, 8.319, 9.581], [8.786, 4.006, 8.702], [4.265, 10.077, 7.88], [1.222, 2.562, 4.253], [5.676, 3.488, 1.32], [2.027, 8.364, 6.444], [7.309, 2.133, 3.272], [1.85, 8.029, 9.226], [4.879, 0.898, 3.305], [7.74, 10.542, 4.0], [0.829, 4.891, 2.682], [1.508, 7.628, 3.725], [10.432, 5.452, 5.141], [0.227, 6.393, 7.645], [0.239, 3.039, 7.179], [1.996, 1.153, 1.7]], "Sn": [[1.742, 3.079, 2.139], [4.743, 10.51, 9.83], [8.78, 8.866, 4.258], [8.139, 1.516, 5.003], [1.914, 3.728, 9.595], [10.65, 1.214, 7.97], [3.434, 10.858, 2.21]]}}, "structure_relaxed_by_dft": {"cubic_cell_side_angstrom": 10.971, "positions_angstrom": {"In": [[0.628, 0.497, 4.673], [0.309, 9.009, 2.197], [6.6, 7.912, 10.67], [3.178, 8.645, 4.593], [5.509, 8.506, 7.174], [2.117, 3.015, 6.133], [0.406, 7.233, 5.538], [7.45, 4.661, 1.414], [10.238, 6.077, 1.833], [6.982, 5.059, 8.423], [4.971, 2.699, 7.763], [10.337, 3.671, 3.988], [6.394, 10.519, 2.312], [1.097, 0.378, 10.841], [5.285, 2.97, 3.344], [9.928, 4.664, 7.085], [2.524, 6.541, 7.734], [7.89, 5.394, 4.828], [9.814, 3.641, 10.446], [10.942, 7.008, 9.704], [5.765, 7.373, 2.768], [4.426, 4.856, 0.155], [4.662, 0.383, 5.399], [7.437, 0.236, 7.848], [2.599, 5.874, 3.122], [2.723, 7.874, 0.134], [4.653, 5.352, 5.592], [2.023, 9.897, 7.99], [8.904, 10.225, 10.415], [9.146, 1.451, 1.873], [6.379, 2.025, 10.902], [8.561, 7.872, 7.661]], "O": [[6.831, 9.861, 9.635], [10.743, 2.832, 1.466], [2.09, 9.609, 1.196], [0.187, 10.496, 8.998], [2.787, 0.016, 9.718], [4.541, 9.19, 2.626], [2.546, 10.636, 4.103], [0.461, 2.187, 9.741], [6.087, 6.18, 0.935], [6.768, 7.106, 8.782], [8.897, 0.979, 9.166], [3.353, 3.864, 3.096], [10.343, 10.666, 0.947], [9.688, 8.334, 5.947], [1.245, 0.564, 6.686], [4.963, 9.369, 5.321], [7.353, 9.357, 6.892], [5.752, 1.2, 9.033], [9.026, 5.579, 0.232], [9.642, 7.801, 2.79], [4.889, 0.36, 0.699], [5.718, 3.853, 9.659], [4.572, 8.556, 10.407], [5.91, 4.253, 6.831], [6.481, 1.239, 6.249], [10.579, 9.88, 3.939], [4.196, 6.824, 4.095], [9.232, 0.697, 6.511], [4.483, 6.801, 7.074], [7.268, 7.406, 4.316], [3.427, 6.344, 1.285], [2.733, 3.461, 0.374], [8.197, 2.901, 0.524], [3.116, 5.372, 9.404], [0.401, 4.936, 9.942], [4.067, 2.322, 5.73], [8.825, 4.866, 2.963], [7.652, 0.401, 0.857], [7.062, 8.646, 1.599], [2.562, 5.109, 5.978], [9.83, 1.556, 3.843], [2.919, 2.788, 8.132], [0.569, 7.392, 0.735], [8.202, 5.975, 6.835], [8.708, 3.461, 5.482], [6.013, 4.841, 4.014], [9.281, 8.287, 9.587], [8.759, 3.965, 8.67], [4.269, 10.074, 7.82], [1.224, 2.55, 4.23], [5.632, 3.456, 1.322], [2.033, 8.349, 6.419], [7.274, 2.146, 3.274], [1.854, 8.019, 9.197], [4.871, 0.874, 3.3], [7.71, 10.532, 4.004], [0.815, 4.878, 2.664], [1.495, 7.621, 3.701], [10.422, 5.438, 5.131], [0.215, 6.398, 7.625], [0.246, 3.033, 7.155], [1.991, 1.151, 1.7]], "Sn": [[1.733, 3.071, 2.127], [4.734, 10.477, 9.79], [8.741, 8.848, 4.267], [8.108, 1.53, 5.001], [1.913, 3.716, 9.549], [10.62, 1.211, 7.951], [3.421, 10.823, 2.205]]}}, "run_times": ["r²SCAN response to a field in our DFT code, 4 runs (101 to 104 atoms): 30 to 38 s each on one H100."]}